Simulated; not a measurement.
{"pair": "Nb–Cd", "atomic_numbers": [41, 48], "series": ["Short-range repulsion between Nb and another atom", "Short-range repulsion between Cd and another atom"], "about": "The energy of two neutral atoms as they're pushed together, over that of the separate atoms in the same method. It sets how an ion scatters and slows in plasma etching, sputtering and implantation. Each value is that of the lowest electronic state found with the nuclei at rest. A real collision can be too fast to stay in that state, and can eject electrons, and in a solid the neighbours change the last few eV.", "method": "All-electron calculations in PySCF, spin-unrestricted, with scalar relativity (spin-free X2C), Gaussian nuclei, density fitting and no spin–orbit coupling. The basis is Dyall's uncontracted all-electron triple-zeta one, to which we added even-tempered diffuse functions, and d and f functions in its gaps. It has no counterpoise correction. Of the functionals, r²SCAN is the main one, and only ωB97M-V has a term for dispersion.", "search": "At each distance r²SCAN searched the spins and the numbers of filled σ, π, δ and φ orbitals, in the like double-zeta basis, with real orbitals and the symmetry C2v. It moved one electron at a time, tried the neighbouring distances' configurations and orbitals, and tried opposite spins on the two atoms. The other methods ranked up to twelve of its configurations within 2 eV of its lowest, in that basis. Its own lowest few and each of theirs were then run in the triple-zeta basis, where each method gives its lowest. They all start from r²SCAN's orbitals, so they can miss a state that it puts higher or lacks, as where Hartree–Fock would part the two spins further, or slide into another of the same symmetry. No solution's stability was tested, so one may be a saddle point, and too high. For each free atom, up to eight within 2 eV were run in every method. A d-block atom was also run from every high-spin filling of its s and d orbitals, and of their hybrids. Under about 100 eV, Hartree–Fock then made a like search of its own for the pair, and gives the lower of its two results. MP2 and CCSD(T) weren't run on that search's states.", "correlated_methods": "CCSD(T) is unrestricted MP2 in the triple-zeta basis, plus the difference between CCSD(T) and MP2 in the double-zeta one, without its highest empty orbitals. For the pair it's the lowest over the configurations that are lowest in r²SCAN, ωB97M-V or MP2. A run with an amplitude over 0.6 has broken down, and isn't counted, for the pair or for an atom. CCSD(T) also needs the same Hartree–Fock determinant in both bases. So under 100 eV it isn't given where a jump in the difference between their MP2 correlation energies suggests otherwise, as at about 0.2% of points. MP2 and CCSD(T) correlate the outer 33 of the 89 electrons, and are given only at distances where a gap still lies between those and the rest. In MP2 tests of four heavy pairs that freeze shallow shells, that raised the repulsion by up to 4% at 20 to 110 eV, and by up to 16% at a few eV.", "formulas": "ZBL, Kr–C and Molière aren't calculations of this pair. They're the general screened Coulomb formulas that simulators of sputtering and implantation use, with the last two on Firsov's screening length, as in SDTrimSP's manual (Mutzke et al., report IPP 2019-02).", "numerical_checks": "A sample of 89 pairs was searched again, about twice as widely. Atoms with open d shells are the hardest to search, and there is one such atom in 39 of those pairs, and two in 14. Of the sample's 1845 distances, the second search was over 0.05 eV lower at 5 (at worst by 0.08 eV, for Mg–La at 2.2 Å, or 4% of its energy of 2.11 eV), and the first at 4 (at worst by 0.12 eV, for Br–Zr at 2 Å, or 7.1% of its energy of -1.67 eV). At 24 test geometries of 12 pairs, a much finer grid, exact integrals on the same density, and dropping fewer nearly dependent functions each moved r²SCAN's repulsion by at most 0.004 eV, and at most 0.7%.", "lab_check": "This sort of pair hasn't been checked against measurements, which we have only for pairs of noble gases. Pairs of noble gases missed our check against 26 curves of 14 pairs, which were fitted to the scattering of fast beams between 1954 and 1974, and mostly come from one review (Leonas, Sov. Phys. Usp. 15, 266 (1973)). At the middles of those curves, from 0.4 to 78 eV, r²SCAN's closest approach is off by a mean 5.4% (the mark was 5%, the signed mean is +3.7% and the worst 13%), CCSD(T)'s by 5.4% and the ZBL formula's by 9.7%. In its changes between pairs, of a mean 0.61 Å, r²SCAN is off by 21% (the mark was a third), with the right sign in 219 of the 222 over 0.1 Å.", "doubts": ["Some of these results are doubtful; see the notes after them."], "free_atoms_in_r²SCAN": {"Nb": {"spin": 5, "highest_filled_level_eV": -3.62}, "Cd": {"spin": 0, "highest_filled_level_eV": -5.84}}, "energies_eV": [{"distance_Å": 0.3, "r²SCAN": 11513.6, "LDA": 11485.8, "PBE0": 11506.5, "ωB97M-V": 11512.8, "Hartree–Fock": 11526.4, "ZBL": 11820.8, "Kr–C": 11182.5, "Molière": 11917.8}, {"distance_Å": 0.35, "r²SCAN": 7917.8, "LDA": 7894.2, "PBE0": 7913.4, "ωB97M-V": 7918.4, "Hartree–Fock": 7936.0, "ZBL": 7904.8, "Kr–C": 7462.7, "Molière": 8326.0}, {"distance_Å": 0.4, "r²SCAN": 5461.7, "LDA": 5442.3, "PBE0": 5457.5, "ωB97M-V": 5460.9, "Hartree–Fock": 5474.6, "ZBL": 5472.0, "Kr–C": 5143.3, "Molière": 5997.2}, {"distance_Å": 0.45, "r²SCAN": 3873.6, "LDA": 3857.8, "PBE0": 3870.6, "ωB97M-V": 3873.3, "Hartree–Fock": 3884.1, "MP2": 3877.9, "CCSD(T)": 3879.2, "ZBL": 3894.1, "Kr–C": 3638.2, "Molière": 4414.6}, {"distance_Å": 0.5, "r²SCAN": 2844.9, "LDA": 2832.2, "PBE0": 2842.6, "ωB97M-V": 2844.9, "Hartree–Fock": 2853.8, "MP2": 2848.5, "CCSD(T)": 2849.2, "ZBL": 2834.1, "Kr–C": 2629.7, "Molière": 3302.0}, {"distance_Å": 0.6, "r²SCAN": 1636.7, "LDA": 1627.2, "PBE0": 1635.1, "ωB97M-V": 1636.9, "Hartree–Fock": 1644.4, "MP2": 1639.2, "CCSD(T)": 1640.1, "ZBL": 1581.9, "Kr–C": 1446.9, "Molière": 1910.8}, {"distance_Å": 0.7, "r²SCAN": 969.8, "LDA": 962.1, "PBE0": 968.4, "ωB97M-V": 969.8, "Hartree–Fock": 975.6, "MP2": 971.2, "CCSD(T)": 972.1, "ZBL": 930.6, "Kr–C": 839.4, "Molière": 1140.8}, {"distance_Å": 0.8, "r²SCAN": 571.5, "LDA": 565.9, "PBE0": 570.5, "ωB97M-V": 571.6, "Hartree–Fock": 575.5, "MP2": 571.9, "CCSD(T)": 572.8, "ZBL": 569.3, "Kr–C": 506.1, "Molière": 696.1}, {"distance_Å": 0.9, "r²SCAN": 345.3, "LDA": 341.2, "PBE0": 344.7, "ωB97M-V": 345.4, "Hartree–Fock": 348.3, "MP2": 345.2, "CCSD(T)": 346.0, "ZBL": 359.1, "Kr–C": 314.0, "Molière": 431.6}, {"distance_Å": 1.0, "r²SCAN": 216.4, "LDA": 213.1, "PBE0": 216.0, "ωB97M-V": 216.4, "Hartree–Fock": 219.2, "MP2": 216.1, "CCSD(T)": 217.0, "ZBL": 232.4, "Kr–C": 199.0, "Molière": 271.0}, {"distance_Å": 1.1, "r²SCAN": 140.0, "LDA": 137.2, "PBE0": 139.7, "ωB97M-V": 140.0, "Hartree–Fock": 142.8, "MP2": 139.6, "CCSD(T)": 140.4, "ZBL": 153.7, "Kr–C": 128.1, "Molière": 171.9}, {"distance_Å": 1.2, "r²SCAN": 92.81, "LDA": 90.21, "PBE0": 92.59, "ωB97M-V": 92.72, "Hartree–Fock": 95.57, "MP2": 92.13, "CCSD(T)": 93.09, "ZBL": 103.7, "Kr–C": 83.49, "Molière": 109.9}, {"distance_Å": 1.3, "r²SCAN": 62.28, "LDA": 59.9, "PBE0": 62.2, "ωB97M-V": 62.46, "Hartree–Fock": 65.29, "MP2": 61.58, "CCSD(T)": 62.58, "ZBL": 71.27, "Kr–C": 54.94, "Molière": 70.78}, {"distance_Å": 1.4, "r²SCAN": 42.05, "LDA": 39.9, "PBE0": 42.09, "ωB97M-V": 42.33, "Hartree–Fock": 45.26, "MP2": 41.43, "CCSD(T)": 42.39, "ZBL": 49.77, "Kr–C": 36.43, "Molière": 45.85}, {"distance_Å": 1.5, "r²SCAN": 28.49, "LDA": 26.59, "PBE0": 28.63, "ωB97M-V": 28.86, "Hartree–Fock": 31.69, "MP2": 28.02, "CCSD(T)": 28.85, "ZBL": 35.28, "Kr–C": 24.3, "Molière": 29.86}, {"distance_Å": 1.6, "r²SCAN": 19.33, "LDA": 17.67, "PBE0": 19.54, "ωB97M-V": 19.77, "Hartree–Fock": 22.37, "MP2": 19.04, "CCSD(T)": 19.69, "ZBL": 25.35, "Kr–C": 16.3, "Molière": 19.53}, {"distance_Å": 1.8, "r²SCAN": 8.8, "LDA": 7.529, "PBE0": 9.04, "ωB97M-V": 9.239, "Hartree–Fock": 11.4, "MP2": 8.685, "CCSD(T)": 9.098, "ZBL": 13.57, "Kr–C": 7.424, "Molière": 8.449}, {"distance_Å": 2.0, "r²SCAN": 3.75, "LDA": 2.753, "PBE0": 3.955, "ωB97M-V": 4.108, "Hartree–Fock": 5.918, "MP2": 3.573, "CCSD(T)": 3.933, "ZBL": 7.55, "Kr–C": 3.426, "Molière": 3.701}, {"distance_Å": 2.2, "r²SCAN": 1.319, "LDA": 0.524, "PBE0": 1.487, "ωB97M-V": 1.607, "Hartree–Fock": 3.055, "MP2": 1.278, "CCSD(T)": 1.467, "ZBL": 4.332, "Kr–C": 1.598, "Molière": 1.638}, {"distance_Å": 2.4, "r²SCAN": 0.197, "LDA": -0.443, "PBE0": 0.341, "ωB97M-V": 0.447, "Hartree–Fock": 1.46, "MP2": 0.228, "CCSD(T)": 0.333, "ZBL": 2.544, "Kr–C": 0.751, "Molière": 0.731}, {"distance_Å": 2.6, "r²SCAN": -0.282, "LDA": -0.791, "PBE0": -0.163, "ωB97M-V": -0.054, "Hartree–Fock": 0.658, "MP2": -0.261, "CCSD(T)": -0.163, "ZBL": 1.52, "Kr–C": 0.356, "Molière": 0.328}, {"distance_Å": 2.8, "r²SCAN": -0.457, "LDA": -0.847, "PBE0": -0.363, "ωB97M-V": -0.279, "Hartree–Fock": 0.269, "MP2": -0.417, "CCSD(T)": -0.365, "ZBL": 0.921, "Kr–C": 0.17, "Molière": 0.148}], "closest_approach": {"about": "The turning point of a head-on collision with that energy in the centre-of-mass frame, by interpolating each method's energies.", "values": [{"energy_eV": 1, "distance_Å": {"r²SCAN": 2.243, "LDA": 2.141, "PBE0": 2.267, "ωB97M-V": 2.285, "Hartree–Fock": 2.497, "MP2": 2.24, "CCSD(T)": 2.264, "ZBL": 2.767, "Kr–C": 2.324, "Molière": 2.322}, "formulas'_errors_in_%_of_r²SCAN's_distance": {"ZBL": 23.4, "Kr–C": 3.6, "Molière": 3.5}, "of_the_methods_but_Hartree–Fock": {"spread_in_%_of_r²SCAN's_distance": 6.4, "against_ZBL": "all stop the atoms closer together"}}, {"energy_eV": 3, "distance_Å": {"r²SCAN": 2.047, "LDA": 1.985, "PBE0": 2.061, "ωB97M-V": 2.071, "Hartree–Fock": 2.205, "MP2": 2.037, "CCSD(T)": 2.059, "ZBL": 2.337, "Kr–C": 2.035, "Molière": 2.051}, "formulas'_errors_in_%_of_r²SCAN's_distance": {"ZBL": 14.2, "Kr–C": -0.6, "Molière": 0.2}, "of_the_methods_but_Hartree–Fock": {"spread_in_%_of_r²SCAN's_distance": 4.2, "against_ZBL": "all stop the atoms closer together"}}, {"energy_eV": 10, "distance_Å": {"r²SCAN": 1.768, "LDA": 1.735, "PBE0": 1.774, "ωB97M-V": 1.78, "Hartree–Fock": 1.84, "MP2": 1.765, "CCSD(T)": 1.776, "ZBL": 1.903, "Kr–C": 1.724, "Molière": 1.76}, "formulas'_errors_in_%_of_r²SCAN's_distance": {"ZBL": 7.6, "Kr–C": -2.5, "Molière": -0.5}, "of_the_methods_but_Hartree–Fock": {"spread_in_%_of_r²SCAN's_distance": 2.5, "against_ZBL": "all stop the atoms closer together"}}, {"energy_eV": 30, "distance_Å": {"r²SCAN": 1.487, "LDA": 1.47, "PBE0": 1.488, "ωB97M-V": 1.49, "Hartree–Fock": 1.516, "MP2": 1.482, "CCSD(T)": 1.49, "ZBL": 1.549, "Kr–C": 1.448, "Molière": 1.499}, "formulas'_errors_in_%_of_r²SCAN's_distance": {"ZBL": 4.2, "Kr–C": -2.6, "Molière": 0.8}, "of_the_methods_but_Hartree–Fock": {"spread_in_%_of_r²SCAN's_distance": 1.3, "against_ZBL": "all stop the atoms closer together"}}, {"energy_eV": 100, "distance_Å": {"r²SCAN": 1.182, "LDA": 1.175, "PBE0": 1.181, "ωB97M-V": 1.181, "Hartree–Fock": 1.188, "MP2": 1.18, "CCSD(T)": 1.182, "ZBL": 1.21, "Kr–C": 1.158, "Molière": 1.221}, "formulas'_errors_in_%_of_r²SCAN's_distance": {"ZBL": 2.4, "Kr–C": -2.0, "Molière": 3.4}, "of_the_methods_but_Hartree–Fock": {"spread_in_%_of_r²SCAN's_distance": 0.6, "against_ZBL": "all stop the atoms closer together"}}, {"energy_eV": 300, "distance_Å": {"r²SCAN": 0.929, "LDA": 0.927, "PBE0": 0.929, "ωB97M-V": 0.929, "Hartree–Fock": 0.931, "MP2": 0.929, "CCSD(T)": 0.93, "ZBL": 0.941, "Kr–C": 0.91, "Molière": 0.978}, "formulas'_errors_in_%_of_r²SCAN's_distance": {"ZBL": 1.2, "Kr–C": -2.1, "Molière": 5.2}, "of_the_methods_but_Hartree–Fock": {"spread_in_%_of_r²SCAN's_distance": 0.3, "against_ZBL": "all stop the atoms closer together"}}, {"energy_eV": 1000, "distance_Å": {"r²SCAN": 0.694, "LDA": 0.693, "PBE0": 0.694, "ωB97M-V": 0.694, "Hartree–Fock": 0.695, "MP2": 0.694, "CCSD(T)": 0.695, "ZBL": 0.686, "Kr–C": 0.667, "Molière": 0.726}, "formulas'_errors_in_%_of_r²SCAN's_distance": {"ZBL": -1.2, "Kr–C": -3.9, "Molière": 4.6}, "of_the_methods_but_Hartree–Fock": {"spread_in_%_of_r²SCAN's_distance": 0.3, "against_ZBL": "all stop the atoms farther apart"}}, {"energy_eV": 3000, "distance_Å": {"r²SCAN": 0.4911, "LDA": 0.4904, "PBE0": 0.491, "ωB97M-V": 0.4911, "Hartree–Fock": 0.4916, "MP2": 0.4913, "CCSD(T)": 0.4914, "ZBL": 0.4908, "Kr–C": 0.4793, "Molière": 0.517}, "formulas'_errors_in_%_of_r²SCAN's_distance": {"ZBL": -0.1, "Kr–C": -2.4, "Molière": 5.3}, "of_the_methods_but_Hartree–Fock": {"spread_in_%_of_r²SCAN's_distance": 0.2, "against_ZBL": "they disagree on the sign"}}]}, "momentum_transfer_cross_section": {"about": "The classical scattering integral of 1 − cos θ over the impact area, at that energy in the centre-of-mass frame, by our own quadrature. A calculated curve counts only where it's positive, so the pair's attraction is left out. The nuclear stopping is the energy that the moving atom loses to one at rest, integrated over the impact area, and so is that area times half its loss in a head-on collision. It's for the elements' mean masses, and leaves out electronic stopping.", "values": [{"energy_eV": 100, "area_Å²": {"r²SCAN": 5.07, "LDA": 5.01, "PBE0": 5.07, "ωB97M-V": 5.07, "Hartree–Fock": 5.15, "MP2": 5.05, "CCSD(T)": 5.08, "ZBL": 5.32, "Kr–C": 4.82, "Molière": 5.3}, "formulas'_errors_in_%_of_r²SCAN's_area": {"ZBL": 5.0, "Kr–C": -4.9, "Molière": 4.4}, "nuclear_stopping": {"Nb on Cd": {"energy_in_the_laboratory_eV": 183, "eV_Å²": {"r²SCAN": 459.0, "ZBL": 482.0}}, "Cd on Nb": {"energy_in_the_laboratory_eV": 221, "eV_Å²": {"r²SCAN": 556.0, "ZBL": 583.0}}}}, {"energy_eV": 300, "area_Å²": {"r²SCAN": 3.19, "LDA": 3.17, "PBE0": 3.19, "ωB97M-V": 3.19, "Hartree–Fock": 3.2, "MP2": 3.19, "CCSD(T)": 3.19, "ZBL": 3.29, "Kr–C": 3.07, "Molière": 3.49}, "formulas'_errors_in_%_of_r²SCAN's_area": {"ZBL": 3.1, "Kr–C": -3.9, "Molière": 9.5}, "nuclear_stopping": {"Nb on Cd": {"energy_in_the_laboratory_eV": 548, "eV_Å²": {"r²SCAN": 866.0, "ZBL": 893.0}}, "Cd on Nb": {"energy_in_the_laboratory_eV": 663, "eV_Å²": {"r²SCAN": 1050.0, "ZBL": 1080.0}}}}, {"energy_eV": 1000, "area_Å²": {"r²SCAN": 1.82, "LDA": 1.82, "PBE0": 1.82, "ωB97M-V": 1.82, "Hartree–Fock": 1.83, "MP2": 1.82, "CCSD(T)": 1.83, "ZBL": 1.81, "Kr–C": 1.71, "Molière": 2.02}, "formulas'_errors_in_%_of_r²SCAN's_area": {"ZBL": -0.7, "Kr–C": -6.2, "Molière": 10.6}, "nuclear_stopping": {"Nb on Cd": {"energy_in_the_laboratory_eV": 1826, "eV_Å²": {"r²SCAN": 1650.0, "ZBL": 1640.0}}, "Cd on Nb": {"energy_in_the_laboratory_eV": 2210, "eV_Å²": {"r²SCAN": 2000.0, "ZBL": 1980.0}}}}, {"energy_eV": 3000, "area_Å²": {"r²SCAN": 0.983, "LDA": 0.979, "PBE0": 0.982, "ωB97M-V": 0.982, "Hartree–Fock": 0.985, "MP2": 0.984, "CCSD(T)": 0.984, "ZBL": 0.966, "Kr–C": 0.918, "Molière": 1.09}, "formulas'_errors_in_%_of_r²SCAN's_area": {"ZBL": -1.7, "Kr–C": -6.5, "Molière": 10.5}, "nuclear_stopping": {"Nb on Cd": {"energy_in_the_laboratory_eV": 5479, "eV_Å²": {"r²SCAN": 2670.0, "ZBL": 2620.0}}, "Cd on Nb": {"energy_in_the_laboratory_eV": 6630, "eV_Å²": {"r²SCAN": 3230.0, "ZBL": 3170.0}}}}]}, "electronic_states": {"about": "In r²SCAN. The screening is the energy as a share of the bare nuclei's repulsion. The spin is the excess of electrons with one spin over those with the other, or 2S. Where S² is well over S(S + 1), the determinant mixes several spin states, and its spin needn't be the true ground state's. Other methods' spins are given where their lowest configuration's differs. A dipole is positive if the second atom's end is. The next configuration's energy is over the lowest's, and is given only where one that was run lies within 1 eV. It has to differ in its numbers of σ, π, δ or φ electrons, or of doubly filled orbitals.", "values": [{"distance_Å": 0.3, "screening": 0.122, "electrons": "33 σ, 38 π, 14 δ, 4 φ", "spin": 5, "S²": 8.76, "highest_filled_level_eV": -3.93, "dipole_D": -1.14, "spin_in_other_methods": {"LDA": 3, "PBE0": 3, "ωB97M-V": 3, "Hartree–Fock": 3}, "next_configuration_eV": 0.01, "starts_tried": 23}, {"distance_Å": 0.35, "screening": 0.0978, "electrons": "33 σ, 38 π, 14 δ, 4 φ", "spin": 5, "S²": 8.76, "highest_filled_level_eV": -3.6, "dipole_D": -2.73, "spin_in_other_methods": {"LDA": 3}, "next_configuration_eV": 0.25, "starts_tried": 27}, {"distance_Å": 0.4, "screening": 0.0771, "electrons": "36 σ, 37 π, 12 δ, 4 φ", "spin": 1, "S²": 0.94, "highest_filled_level_eV": -4.11, "dipole_D": -2.13, "next_configuration_eV": 0.1, "starts_tried": 26}, {"distance_Å": 0.45, "screening": 0.0615, "electrons": "36 σ, 36 π, 14 δ, 3 φ", "spin": 3, "S²": 3.76, "highest_filled_level_eV": -3.31, "dipole_D": -1.14, "spin_in_other_methods": {"Hartree–Fock": 5}, "next_configuration_eV": 0.05, "starts_tried": 29}, {"distance_Å": 0.5, "screening": 0.0502, "electrons": "36 σ, 37 π, 14 δ, 2 φ", "spin": 5, "S²": 8.77, "highest_filled_level_eV": -4.54, "dipole_D": -3.24, "starts_tried": 23}, {"distance_Å": 0.6, "screening": 0.0347, "electrons": "36 σ, 38 π, 15 δ", "spin": 3, "S²": 3.78, "highest_filled_level_eV": -3.8, "dipole_D": -4.63, "spin_in_other_methods": {"Hartree–Fock": 5}, "next_configuration_eV": 0.48, "starts_tried": 29}, {"distance_Å": 0.7, "screening": 0.024, "electrons": "36 σ, 39 π, 14 δ", "spin": 3, "S²": 3.77, "highest_filled_level_eV": -3.73, "dipole_D": -5.08, "spin_in_other_methods": {"Hartree–Fock": 5}, "next_configuration_eV": 0.04, "starts_tried": 23}, {"distance_Å": 0.8, "screening": 0.0161, "electrons": "37 σ, 38 π, 14 δ", "spin": 5, "S²": 8.76, "highest_filled_level_eV": -3.91, "dipole_D": -0.7, "spin_in_other_methods": {"LDA": 3, "PBE0": 3, "ωB97M-V": 3}, "next_configuration_eV": 0.02, "starts_tried": 22}, {"distance_Å": 0.9, "screening": 0.011, "electrons": "36 σ, 38 π, 15 δ", "spin": 3, "S²": 3.78, "highest_filled_level_eV": -2.93, "dipole_D": -4.01, "spin_in_other_methods": {"PBE0": 5, "Hartree–Fock": 5, "MP2": 5, "CCSD(T)": 5}, "next_configuration_eV": 0.05, "starts_tried": 21}, {"distance_Å": 1.0, "screening": 0.00764, "electrons": "36 σ, 38 π, 15 δ", "spin": 3, "S²": 3.77, "highest_filled_level_eV": -3.3, "dipole_D": -4.54, "spin_in_other_methods": {"Hartree–Fock": 5, "MP2": 5}, "next_configuration_eV": 0.22, "starts_tried": 21}, {"distance_Å": 1.1, "screening": 0.00544, "electrons": "36 σ, 38 π, 15 δ", "spin": 3, "S²": 3.77, "highest_filled_level_eV": -3.54, "dipole_D": -4.99, "spin_in_other_methods": {"Hartree–Fock": 5, "MP2": 5}, "next_configuration_eV": 0.22, "starts_tried": 27}, {"distance_Å": 1.2, "screening": 0.00393, "electrons": "36 σ, 38 π, 15 δ", "spin": 3, "S²": 3.77, "highest_filled_level_eV": -3.59, "dipole_D": -5.22, "spin_in_other_methods": {"Hartree–Fock": 5, "MP2": 5, "CCSD(T)": 5}, "next_configuration_eV": 0.04, "starts_tried": 22}, {"distance_Å": 1.3, "screening": 0.00286, "electrons": "37 σ, 38 π, 14 δ", "spin": 5, "S²": 8.76, "highest_filled_level_eV": -4.35, "dipole_D": -2.51, "next_configuration_eV": 0.31, "starts_tried": 22}, {"distance_Å": 1.4, "screening": 0.00208, "electrons": "37 σ, 38 π, 14 δ", "spin": 5, "S²": 8.76, "highest_filled_level_eV": -4.26, "dipole_D": -2.41, "next_configuration_eV": 0.74, "starts_tried": 16}, {"distance_Å": 1.5, "screening": 0.00151, "electrons": "37 σ, 38 π, 14 δ", "spin": 5, "S²": 8.76, "highest_filled_level_eV": -4.19, "dipole_D": -2.25, "next_configuration_eV": 0.75, "starts_tried": 16}, {"distance_Å": 1.6, "screening": 0.00109, "electrons": "37 σ, 38 π, 14 δ", "spin": 5, "S²": 8.76, "highest_filled_level_eV": -4.14, "dipole_D": -2.11, "next_configuration_eV": 0.8, "starts_tried": 17}, {"distance_Å": 1.8, "screening": 0.000559, "electrons": "37 σ, 38 π, 14 δ", "spin": 5, "S²": 8.76, "highest_filled_level_eV": -4.08, "dipole_D": -1.72, "next_configuration_eV": 0.83, "starts_tried": 17}, {"distance_Å": 2.0, "screening": 0.000265, "electrons": "37 σ, 38 π, 14 δ", "spin": 5, "S²": 8.77, "highest_filled_level_eV": -3.73, "dipole_D": -1.13, "next_configuration_eV": 0.74, "starts_tried": 17}, {"distance_Å": 2.2, "screening": 0.000102, "electrons": "37 σ, 38 π, 14 δ", "spin": 5, "S²": 8.77, "highest_filled_level_eV": -3.53, "dipole_D": -0.47, "next_configuration_eV": 0.37, "starts_tried": 20}, {"distance_Å": 2.4, "screening": 1.67e-05, "electrons": "37 σ, 38 π, 14 δ", "spin": 5, "S²": 8.77, "highest_filled_level_eV": -3.49, "dipole_D": 0.16, "next_configuration_eV": 0.15, "starts_tried": 19}, {"distance_Å": 2.6, "screening": -2.59e-05, "electrons": "37 σ, 38 π, 14 δ", "spin": 5, "S²": 8.76, "highest_filled_level_eV": -3.52, "dipole_D": 0.48, "next_configuration_eV": 0.04, "starts_tried": 19}, {"distance_Å": 2.8, "screening": -4.52e-05, "electrons": "38 σ, 38 π, 13 δ", "spin": 5, "S²": 8.77, "highest_filled_level_eV": -3.84, "dipole_D": -0.82, "next_configuration_eV": 0.0, "starts_tried": 19}]}, "convergence_with_the_basis": [{"distance_Å": 0.5, "r²SCAN_eV": {"double_zeta": 2865.2, "triple_zeta": 2844.9, "quadruple_zeta": 2834.2}, "triple_over_quadruple_in_%": 0.4}, {"distance_Å": 0.9, "r²SCAN_eV": {"double_zeta": 348.5, "triple_zeta": 345.3, "quadruple_zeta": 343.8}, "triple_over_quadruple_in_%": 0.4}, {"distance_Å": 1.5, "r²SCAN_eV": {"double_zeta": 28.91, "triple_zeta": 28.49, "quadruple_zeta": 28.33}, "triple_over_quadruple_in_%": 0.6}, {"distance_Å": 2.0, "r²SCAN_eV": {"double_zeta": 3.83, "triple_zeta": 3.75, "quadruple_zeta": 3.742}, "triple_over_quadruple_in_%": 0.2}], "against_VASP": {"about": "How close VASP's PAW files can come. These are other runs than those above: r²SCAN without spin and with Fermi smearing of 0.3 eV, for the pair and its atoms, so that both codes treat spin and occupations alike. The values are free energies. VASP had its PBE-made files, a cubic box of 11 Å and the stated cutoff. Its error is against PySCF with all electrons, and includes those of its frozen cores, its overlapping spheres, its cutoff and its box, and that of PySCF's basis. The box's reached 3.5% in tests with Cs, at 3 eV. VASP's error is given as a percentage only where the all-electron repulsion is over 3 eV. A null is a run that didn't converge or finish, as VASP's may not where its spheres overlap far.", "values": [{"distance_Å": 1.0, "all_electrons_eV": 214.6, "VASP_eV": {"Nb_pv and Cd at 400 eV": 229.1, "Nb_sv and Cd at 400 eV": 183.9, "Nb_sv_GW and Cd_sv_GW at 900 eV": 235.2}, "error_in_%": {"Nb_pv and Cd at 400 eV": 6.8, "Nb_sv and Cd at 400 eV": -14.3, "Nb_sv_GW and Cd_sv_GW at 900 eV": 9.6}}, {"distance_Å": 1.1, "all_electrons_eV": 138.3, "VASP_eV": {"Nb_pv and Cd at 400 eV": 154.5, "Nb_sv and Cd at 400 eV": 125.9, "Nb_sv_GW and Cd_sv_GW at 900 eV": 147.7}, "error_in_%": {"Nb_pv and Cd at 400 eV": 11.7, "Nb_sv and Cd at 400 eV": -9.0, "Nb_sv_GW and Cd_sv_GW at 900 eV": 6.8}}, {"distance_Å": 1.2, "all_electrons_eV": 91.02, "VASP_eV": {"Nb_pv and Cd at 400 eV": 104.4, "Nb_sv and Cd at 400 eV": 88.3, "Nb_sv_GW and Cd_sv_GW at 900 eV": 95.07}, "error_in_%": {"Nb_pv and Cd at 400 eV": 14.7, "Nb_sv and Cd at 400 eV": -3.0, "Nb_sv_GW and Cd_sv_GW at 900 eV": 4.5}}, {"distance_Å": 1.3, "all_electrons_eV": 60.71, "VASP_eV": {"Nb_pv and Cd at 400 eV": 70.88, "Nb_sv and Cd at 400 eV": 60.65, "Nb_sv_GW and Cd_sv_GW at 900 eV": 62.41}, "error_in_%": {"Nb_pv and Cd at 400 eV": 16.8, "Nb_sv and Cd at 400 eV": -0.1, "Nb_sv_GW and Cd_sv_GW at 900 eV": 2.8}}, {"distance_Å": 1.4, "all_electrons_eV": 40.78, "VASP_eV": {"Nb_pv and Cd at 400 eV": 48.07, "Nb_sv and Cd at 400 eV": 41.41, "Nb_sv_GW and Cd_sv_GW at 900 eV": 41.42}, "error_in_%": {"Nb_pv and Cd at 400 eV": 17.9, "Nb_sv and Cd at 400 eV": 1.6, "Nb_sv_GW and Cd_sv_GW at 900 eV": 1.6}}, {"distance_Å": 1.5, "all_electrons_eV": 27.45, "VASP_eV": {"Nb_pv and Cd at 400 eV": 32.28, "Nb_sv and Cd at 400 eV": 28.44, "Nb_sv_GW and Cd_sv_GW at 900 eV": 27.65}, "error_in_%": {"Nb_pv and Cd at 400 eV": 17.6, "Nb_sv and Cd at 400 eV": 3.6, "Nb_sv_GW and Cd_sv_GW at 900 eV": 0.7}}, {"distance_Å": 1.6, "all_electrons_eV": 18.42, "VASP_eV": {"Nb_pv and Cd at 400 eV": 21.42, "Nb_sv and Cd at 400 eV": 19.51, "Nb_sv_GW and Cd_sv_GW at 900 eV": 18.47}, "error_in_%": {"Nb_pv and Cd at 400 eV": 16.3, "Nb_sv and Cd at 400 eV": 6.0, "Nb_sv_GW and Cd_sv_GW at 900 eV": 0.3}}, {"distance_Å": 1.8, "all_electrons_eV": 7.997, "VASP_eV": {"Nb_pv and Cd at 400 eV": 9.047, "Nb_sv and Cd at 400 eV": 8.659, "Nb_sv_GW and Cd_sv_GW at 900 eV": 8.006}, "error_in_%": {"Nb_pv and Cd at 400 eV": 13.1, "Nb_sv and Cd at 400 eV": 8.3, "Nb_sv_GW and Cd_sv_GW at 900 eV": 0.1}}, {"distance_Å": 2.0, "all_electrons_eV": 3.042, "VASP_eV": {"Nb_pv and Cd at 400 eV": 3.424, "Nb_sv and Cd at 400 eV": 3.277, "Nb_sv_GW and Cd_sv_GW at 900 eV": 3.049}, "error_in_%": {"Nb_pv and Cd at 400 eV": 12.6, "Nb_sv and Cd at 400 eV": 7.7, "Nb_sv_GW and Cd_sv_GW at 900 eV": 0.2}}, {"distance_Å": 2.2, "all_electrons_eV": 0.72, "VASP_eV": {"Nb_pv and Cd at 400 eV": 0.884, "Nb_sv and Cd at 400 eV": 0.803, "Nb_sv_GW and Cd_sv_GW at 900 eV": 0.728}}, {"distance_Å": 2.4, "all_electrons_eV": -0.302, "VASP_eV": {"Nb_pv and Cd at 400 eV": -0.221, "Nb_sv and Cd at 400 eV": -0.263, "Nb_sv_GW and Cd_sv_GW at 900 eV": -0.29}}]}, "notes_on_the_results": {"doubts": ["At 2.4 Å a coupled-cluster amplitude is over 0.25, so one determinant describes the pair poorly, and MP2 and CCSD(T) are less sure there."]}, "run_times": ["a free atom's levels in PySCF, in r²SCAN and then Hartree–Fock, to choose its frozen core, 2 runs (1 atoms): 3 to 13 s each on 16 vCPUs (AMD EPYC).", "all-electron runs of a free atom in PySCF: a search of its configurations in r²SCAN, and then LDA, PBE0, ωB97M-V, Hartree–Fock, MP2 and CCSD(T), 2 runs (1 atoms): 22 to 170 s each on 16 vCPUs (AMD EPYC).", "all-electron runs of the pair at each distance in PySCF: a search of its configurations in r²SCAN, and then LDA, PBE0, ωB97M-V, Hartree–Fock, MP2 and CCSD(T) (2 atoms): 11,004 s on 32 vCPUs (AMD EPYC).", "a search of the pair's configurations, in all-electron Hartree–Fock in PySCF (2 atoms): 6,101 s on 16 vCPUs (Intel Xeon).", "all-electron runs of a free atom in PySCF, from each high-spin filling of its s and d orbitals: r²SCAN, LDA, PBE0, ωB97M-V, Hartree–Fock, MP2 and CCSD(T) (1 atoms): 182 s on 16 vCPUs (AMD EPYC).", "all-electron r²SCAN single points without spin in PySCF, of the pair and its atoms (2 atoms): 251 s on 16 vCPUs (Intel Xeon)."]}